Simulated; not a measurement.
{"formula": "La2Ga2Si", "space_group": "C2/m", "property": "Bader charges", "method": {"name": "r²SCAN, with Bader's analysis of the density", "program": "our DFT code", "known_error": "In our tests on over 100 crystals, our DFT code's and VASP's mean charges of an element differed by 0.01 e in the median, and by about 0.3 e at most, in perchlorates, where our DFT code's match a calculation with all the electrons."}, "notes": ["Sites are numbered by element in the order of the structure's list, and are given only where an element's atoms differ by 0.05 e or more.", "A Bader charge is not an oxidation state: in a salt it's usually smaller, and in an alloy it also counts how the atoms share the space.", "Our own script averages the atoms' charges, and gives any maximum of the density on a bond between two like atoms of a non-metal or metalloid to those atoms.", "Electrons between the atoms, as in an electride, count as an atom's unless the density has a maximum there."], "caution": "The crystal's structure or ground state is in some doubt; see the notes after the results.", "values": {"mean_charges_e": {"La": 1.33, "Ga": -0.83, "Si": -1.01}, "charges_of_unlike_sites_e": {"La1": 1.27, "La2": 1.4, "Ga1": -0.58, "Ga2": -1.07}, "mean_basin_volumes_Å3": {"La": 24.8, "Ga": 25.2, "Si": 24.5}}, "structure": {"cell": {"a": 11.469, "b": 4.182, "c": 11.194, "beta": 111.91}, "sites": [["La", "4i", 0.091, 0, 0.4021], ["La", "4i", 0.2983, 0, 0.8635], ["Ga", "4i", 0.0291, 0, 0.9057], ["Ga", "4i", 0.3506, 0, 0.3639], ["Si", "4i", 0.4295, 0, 0.1859]], "relaxed_in": "r²SCAN", "starting_structure": "a calculated one from the Alexandria database"}, "ground_state": {"method": "r²SCAN", "program": "our DFT code", "energy_above_hull_meV_per_atom": 60, "magnetic_order": "none"}, "notes_on_the_results": {"notes": ["The remaining notes are on the crystal's structure and ground state.", "Another structure of this formula, one from OQMD in space group Cmcm, lies 51 meV per atom below the crystal."]}, "run_times": {"this_property": ["Our DFT code, r²SCAN single point with Bader charges (10 atoms, 400 k-points): 11 s on 16 vCPUs (AMD EPYC)."]}}